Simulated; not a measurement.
{"step": "MoO(CH2CHCHCH2)* → Mo(CH2CHCHCH2)* + O*", "face": "Mo(110)", "about": "Part of a network of reactions for the thermal atomic layer deposition of Mo on itself. The slab was cut from the crystal at rev-vdW-DF2's lattice (a = 3.149 Å), and is 6.7 Å thick, with its lowest 50% of atoms held. In rev-vdW-DF2's tests of this slab with Cl, CO and an adatom, a finer k-mesh than the energies' moved an energy of adsorption by up to 0.03 eV (1.5%), a wider cell (where the site was the same) by 0.02 eV (0.8%), and more held layers by 0.02 eV (0.9%), where the percentages are of those energies' mean size. ", "method": "Plane-wave PAW DFT in our DFT code. rev-vdW-DF2 made the structures and vibrations, from starts that learned potentials proposed, and r²SCAN+rVV10, optB88-vdW and RPBE are single points on those structures. optB88-vdW is close kin to rev-vdW-DF2, so their agreement shows little, and RPBE has no dispersion, so it binds large fragments too weakly. A star marks what is adsorbed. Each fragment is alone in its cell on a clean face, where a film that grows is crowded and rough. Energies are electronic, with no zero-point energy unless they say so. The slab is Mo64, with its lowest 32 atoms held, in a cell of 1.12 nm² by 22.5 Å, with a dipole correction. Its k-mesh is 2×2 shifted for structures and 3×3 for energies, which are extrapolated from a Gaussian smearing of 0.2 eV. Each energy had a search for lower electronic states. rev-vdW-DF2's also tested for a magnet, and the other methods have spin only where it found one. Wavenumbers are with the slab held still, so by the reduced mass the stretch of a bond to one of its atoms is too low, by up to about half where that atom is much the lighter. Reactants and products are each at their lowest found, and apart, from runs that aren't among those timed here. Atoms count as bonded within 1.22 times the sum of their covalent radii plus 0.1 Å, and hollows of different stacking aren't told apart.", "search": "The learned potential PET-MAD began 18 scans and 40 guesses with the bonds half made, and refined the lowest, which it also tried at 24 other places. Another learned potential climbed from 32 copies of the lowest tops. DFT tried 3 of the lowest paths, and a lower one may exist. Moves between sites and conformers are taken to be faster than the step. One calculator jumped between all these structures, which is the likely cause of any warning on its trajectory's energy.", "known_errors": ["Against 15 barriers of small molecules on Ru, Rh, Ir and NiAl, derived from measurements (three are those of functionals that match molecular beams, one of them RPBE), the mean absolute error was 0.41 eV (46% of the mean size) in rev-vdW-DF2, 0.50 (55%) in r²SCAN+rVV10, 0.35 (39%) in optB88-vdW and 0.16 (18%) in RPBE. On average rev-vdW-DF2 put the 7 from the gas 0.56 eV (77%) too low, the 5 splittings on the surface 0.29 eV (31%) too low and the 3 recombinations 0.28 eV (22%) too high. In rev-vdW-DF2, 29 differences between them of over 0.2 eV (0.87 on average) were 58% off, and 86% had the right sign. So rev-vdW-DF2 missed our pass mark (0.2 eV and 25%, with differences under 50% off and 85% right in sign). RPBE met it. Trends between faces are barely tested. No measured case had a halogen, a precursor or a large ligand, or was on Mo or a silicide.", "In all 26 whole reactions that were checked against tabulated enthalpies (of metal halides, carbonyls and RuO₄), all four methods put the way from the gaseous precursor to the film too far uphill, by a mean 1.6 to 1.9 eV a molecule (47% to 57% of the mean size). Their spread doesn't show this error, and how it's shared among the steps is unknown.", "A random 162 steps were searched again on PET-MAD alone, about three times as hard and from another seed. In rev-vdW-DF2 its top was over 0.1 eV lower (about 14% of a typical barrier) in 24, and that much higher in 11. Only 10 of the lower ones were converged saddles that lead to the products, and those were at most 0.5 eV lower.", "As a test of the program alone, VASP made r²SCAN+rVV10 single points on the same structures for 1099 steps of smaller fragments without spin. Its barriers differed from our DFT code's by a mean 0.004 eV (0.6% of their mean size), and by at most 0.03."], "outcome": "In DFT a rough band between a minimum of the reactants and one of the products showed no saddle above both, so the top is the highest minimum on it.", "top_above_the_reactants_eV": {"rev-vdW-DF2": 0.72, "r²SCAN+rVV10": 0.75, "optB88-vdW": 0.67, "RPBE": 0.61, "range": "0.14 eV, 20% of their mean size (0.08 eV without RPBE)"}, "reaction_energy_eV": {"rev-vdW-DF2": -0.01, "r²SCAN+rVV10": 0.03, "optB88-vdW": -0.03, "RPBE": -0.13, "range": "0.16 eV, of values near zero (0.06 eV without RPBE)", "signs": "too near zero to tell"}, "rates": {"about": "By transition-state theory, at kT/h over the highest in free energy of the top and the two sides, with no tunnelling, diffusion or count of equivalent paths. Where two fragments meet, a constant is per site, and is to be multiplied by both coverages. The adsorbate's atoms vibrate harmonically on a rigid slab, with imaginary modes and those under 50 cm⁻¹ raised to that, which understates the entropy of what is loosely bound.", "°C": [200, 300, 400], "forward": {"rev-vdW-DF2_zero_point_change_to_the_top_eV": -0.01, "rev-vdW-DF2_prefactor_over_the_top_at_300_°C_per_s": "5.6e+13", "log10_rate_constant_per_s": {"rev-vdW-DF2": [6.1, 7.5, 8.5], "r²SCAN+rVV10": [5.7, 7.2, 8.3], "optB88-vdW": [6.5, 7.9, 8.9], "RPBE": [7.2, 8.4, 9.3], "range": [1.5, 1.2, 1.0], "range_without_RPBE": [0.8, 0.7, 0.6]}}, "backward": {"rev-vdW-DF2_zero_point_change_to_the_top_eV": 0.0, "rev-vdW-DF2_prefactor_over_the_top_at_300_°C_per_s": "3.2e+13", "log10_rate_constant_per_s": {"rev-vdW-DF2": [5.6, 7.1, 8.1], "r²SCAN+rVV10": [5.7, 7.1, 8.2], "optB88-vdW": [5.8, 7.3, 8.3], "RPBE": [5.5, 7.0, 8.0], "range": [0.3, 0.3, 0.3], "range_without_RPBE": [0.2, 0.2, 0.2]}}}, "in_rev-vdW-DF2": {"apart": {"MoO(CH2CHCHCH2)*": "Mo to 4 Mo; C to 3 Mo (×2); H to 1 Mo (×2); C to 1 Mo (×2); O to 3 Mo", "Mo(CH2CHCHCH2)*": "Mo to 4 Mo; C to 1 Mo (×2); C to 3 Mo (×2); H to 1 Mo (×2)", "O*": "O to 3 Mo"}, "along_the_path": {"before": {"eV_against_the_top_on_the_structures_mesh": 0.0, "parting_Mo1–O12_Å": 2.4, "bonded": "Mo to 3 Mo; C to 3 Mo (×2); H to 1 Mo (×2); C to 1 Mo (×2); O to 3 Mo"}, "top": {"eV_against_the_top_on_the_structures_mesh": 0.0, "parting_Mo1–O12_Å": 2.4, "bonded": "Mo to 3 Mo; C to 3 Mo (×2); H to 1 Mo (×2); C to 1 Mo (×2); O to 3 Mo"}, "after": {"eV_against_the_top_on_the_structures_mesh": -0.16, "parting_Mo1–O12_Å": 3.8, "bonded": "Mo to 4 Mo; C to 3 Mo (×2); H to 1 Mo (×2); C to 1 Mo (×2); O to 3 Mo"}}, "at_the_top": {"bonds_to_the_slab_Å": {"Mo1–Mo(s)": [2.41, 2.46, 2.54], "C2–Mo(s)": [2.38, 2.44, 2.48], "H3–Mo(s)": [2.14], "C5–Mo(s)": [2.17], "C7–Mo(s)": [2.37, 2.52, 2.61], "H8–Mo(s)": [2.16], "C9–Mo(s)": [2.36], "O12–Mo(s)": [2.08, 2.12, 2.19]}, "own_bonds_Å": {"C2–H3": 1.14, "C2–C5": 1.47, "C5–C7": 1.45, "Mo1–C9": 2.35, "C7–C9": 1.52, "Mo1–O12": 2.4}, "bader_charge_e": -1.94, "bader_charges_e": {"Mo1": 0.36, "C2": -0.4, "C5": -0.17, "C7": -0.29, "C9": -0.37, "O12": -1.12}, "work_function_eV": {"clean": 4.84, "with_it": 4.0}, "d_band_centre_of_the_bonded_atoms_when_clean_eV": -0.21, "largest_move_of_a_slab_atom_Å": 0.17, "wavenumbers_cm-1": "82 107 124 181 225 234 261 300 333 341 359 422 447 475 513 619 637 706 825 960 1001 1017 1049 1064 1093 1134 1220 1297 1314 1368 2488 2513 2889 2923 2951 3055", "structure_Å": "Mo1 0.00 0.00 1.85; C2 0.12 -6.05 1.87; H3 -0.94 -6.42 2.09; H4 0.83 -6.72 2.39; C5 0.34 -4.65 2.27; H6 1.16 -4.41 2.95; C7 -0.64 -3.62 1.94; H8 -1.71 -3.96 2.08; C9 -0.41 -2.22 2.50; H10 0.47 -2.25 3.16; H11 -1.30 -1.90 3.07; O12 -0.83 2.20 1.39; Mo(s) -0.39 -1.86 0.16; Mo(s) -1.42 0.70 0.02; Mo(s) 1.52 0.60 0.01; Mo(s) -1.26 -7.00 0.05; Mo(s) 0.57 -4.50 0.11; Mo(s) -2.22 3.24 0.06; Mo(s) -2.24 -4.37 0.03; Mo(s) 0.50 3.17 0.13"}}, "notes": ["Another path has a saddle in rev-vdW-DF2, at +0.20 eV from this top."], "run_times": ["a search for a fragment's poses with the learned potential PET-MAD (76 atoms): 492 s on 16 vCPUs (AMD EPYC).", "a search for a step's saddles with the learned potential PET-MAD (76 atoms): 722 s on 16 vCPUs (AMD EPYC).", "rev-vdW-DF2 search for a saddle and its ends in our DFT code, with the learned potential PET-MAD choosing the steps (76 atoms): 2,109 s on 16 vCPUs (AMD EPYC).", "rev-vdW-DF2 relaxation of a slab in our DFT code (64 atoms): 29 s on 16 vCPUs (AMD EPYC).", "rev-vdW-DF2 single point on a slab in our DFT code, with a search for lower electronic states, 3 runs (64 to 76 atoms): 19 to 399 s each on 16 vCPUs (AMD EPYC, Intel Xeon).", "r²SCAN+rVV10 single point on a slab in our DFT code, with a search for lower electronic states, 2 runs (64 to 76 atoms): 123 to 171 s each on 16 vCPUs (AMD EPYC).", "optB88-vdW single point on a slab in our DFT code, with a search for lower electronic states, 2 runs (64 to 76 atoms): 37 to 101 s each on 16 vCPUs (AMD EPYC, Intel Xeon).", "RPBE single point on a slab in our DFT code, with a search for lower electronic states, 2 runs (64 to 76 atoms): 32 to 68 s each on 16 vCPUs (AMD EPYC, Intel Xeon).", "searches for saddles and their ends with a learned potential, and not DFT (76 atoms): 40 s on one shared H100.", "rev-vdW-DF2 force constants of an adsorbate by finite differences in our DFT code, 2 runs (76 atoms): 868 to 1,649 s each on 16 vCPUs (Intel Xeon)."]}